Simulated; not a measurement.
{"step": "Hf(N(CH3)2)3(NH2)(Cp)* + H* → Hf(N(CH3)2)2(NH2)(Cp)* + HN(CH3)2*", "abbreviations": {"Cp": "cyclopentadienyl, C5H5"}, "face": "HfN(100)", "about": "Part of a network of reactions for the thermal atomic layer deposition of HfN on itself. The slab was cut from the crystal at rev-vdW-DF2's lattice (a = 4.529 Å), and is 6.9 Å thick, with its lowest 50% of atoms held and Hf and N outermost. In rev-vdW-DF2 it had the lowest surface energy of 6 endings with the film's own formula, of 6 low-index faces that aren't polar, each in its smallest cell. In rev-vdW-DF2's tests of this slab with Cl, CO and an adatom, a finer k-mesh than the energies' moved an energy of adsorption by up to 0.02 eV (1.1%), a wider cell (where the site was the same) by 0.01 eV (0.6%), and more held layers by 0.07 eV (3.0%), where the percentages are of those energies' mean size. Its low work function can bring the program's warning of density in the vacuum, but 7.5 Å more vacuum moved the energies of NH₃, NH₂ and Br by at most 0.001 eV (0.1% of their binding). Vibrations are taken on a rigid slab, so by the reduced mass the stretch of a bond to one of its N, other than H's, can be a quarter or more too low.", "method": "Plane-wave PAW DFT in our DFT code. rev-vdW-DF2 made the structures and vibrations, from starts that learned potentials proposed, and r²SCAN+rVV10, optB88-vdW and RPBE are single points on those structures. optB88-vdW is close kin to rev-vdW-DF2, so their agreement shows little, and RPBE has no dispersion, so it binds large fragments too weakly. A star marks what is adsorbed. Each fragment is alone in its cell on a clean face, where a film that grows is crowded and rough. Energies are electronic, with no zero-point energy unless they say so. The slab is Hf60N60, with its lowest 60 atoms held, in a cell of 1.54 nm² by 25 Å, with a dipole correction. Its k-mesh is 2×2 shifted for structures and 3×3 shifted for energies, which are extrapolated from a Gaussian smearing of 0.2 eV. Each energy had a search for lower electronic states. rev-vdW-DF2's also tested for a magnet, and the other methods have spin only where it found one. Wavenumbers are with the slab held still, so by the reduced mass the stretch of a bond to one of its atoms is too low, by up to about half where that atom is much the lighter. Reactants and products are each at their lowest found, and apart, from runs that aren't among those timed here. Atoms count as bonded within 1.22 times the sum of their covalent radii plus 0.1 Å, and hollows of different stacking aren't told apart.", "search": "The learned potential PET-MAD began 18 scans and 40 guesses with the bonds half made, and refined the lowest, which it also tried at 24 other places. Another learned potential climbed from 32 copies of the lowest tops. DFT tried 2 of the lowest paths, and a lower one may exist. Moves between sites and conformers are taken to be faster than the step. One calculator jumped between all these structures, which is the likely cause of any warning on its trajectory's energy.", "known_errors": ["Against 15 barriers of small molecules on Ru, Rh, Ir and NiAl, derived from measurements (three are those of functionals that match molecular beams, one of them RPBE), the mean absolute error was 0.41 eV (46% of the mean size) in rev-vdW-DF2, 0.50 (55%) in r²SCAN+rVV10, 0.35 (39%) in optB88-vdW and 0.16 (18%) in RPBE. On average rev-vdW-DF2 put the 7 from the gas 0.56 eV (77%) too low, the 5 splittings on the surface 0.29 eV (31%) too low and the 3 recombinations 0.28 eV (22%) too high. In rev-vdW-DF2, 29 differences between them of over 0.2 eV (0.87 on average) were 58% off, and 86% had the right sign. So rev-vdW-DF2 missed our pass mark (0.2 eV and 25%, with differences under 50% off and 85% right in sign). RPBE met it. Trends between faces are barely tested. No measured case had a halogen, a precursor or a large ligand, or was on Mo or a silicide.", "In all 26 whole reactions that were checked against tabulated enthalpies (of metal halides, carbonyls and RuO₄), all four methods put the way from the gaseous precursor to the film too far uphill, by a mean 1.6 to 1.9 eV a molecule (47% to 57% of the mean size). Their spread doesn't show this error, and how it's shared among the steps is unknown.", "A random 162 steps were searched again on PET-MAD alone, about three times as hard and from another seed. In rev-vdW-DF2 its top was over 0.1 eV lower (about 14% of a typical barrier) in 24, and that much higher in 11. Only 10 of the lower ones were converged saddles that lead to the products, and those were at most 0.5 eV lower.", "As a test of the program alone, VASP made r²SCAN+rVV10 single points on the same structures for 1099 steps of smaller fragments without spin. Its barriers differed from our DFT code's by a mean 0.004 eV (0.6% of their mean size), and by at most 0.03."], "outcome": "The top is a saddle that was converged on DFT's forces, with a negative curvature along its mode. DFT relaxations from its two sides gave the structures before and after it. Those could stop at 0.05 eV/Å, so either may be a shelf and no true minimum.", "top_above_the_reactants_eV": {"rev-vdW-DF2": 1.81, "r²SCAN+rVV10": 2.1, "optB88-vdW": 2.0, "RPBE": 1.84, "range": "0.29 eV, 15% of their mean size (0.29 eV without RPBE)"}, "reaction_energy_eV": {"rev-vdW-DF2": -0.11, "r²SCAN+rVV10": 0.09, "optB88-vdW": 0.03, "RPBE": -0.46, "range": "0.55 eV, 319% of their mean size (0.20 eV without RPBE)", "signs": "differ"}, "rates": {"about": "By transition-state theory, at kT/h over the highest in free energy of the top and the two sides, with no tunnelling, diffusion or count of equivalent paths. Where two fragments meet, a constant is per site, and is to be multiplied by both coverages. The adsorbate's atoms vibrate harmonically on a rigid slab, with imaginary modes and those under 50 cm⁻¹ raised to that, which understates the entropy of what is loosely bound.", "°C": [200, 300, 400], "forward": {"rev-vdW-DF2_zero_point_change_to_the_top_eV": -0.01, "rev-vdW-DF2_prefactor_over_the_top_at_300_°C_per_s": "1.7e+13", "log10_rate_constant_per_s": {"rev-vdW-DF2": [-6.0, -2.6, -0.3], "r²SCAN+rVV10": [-9.0, -5.1, -2.4], "optB88-vdW": [-8.1, -4.3, -1.7], "RPBE": [-6.4, -2.9, -0.5], "range": [3.0, 2.5, 2.1], "range_without_RPBE": [3.0, 2.5, 2.1]}}, "backward": {"rev-vdW-DF2_zero_point_change_to_the_top_eV": -0.19, "rev-vdW-DF2_prefactor_over_the_top_at_300_°C_per_s": "3.8e+12", "log10_rate_constant_per_s": {"rev-vdW-DF2": [-5.9, -2.6, -0.3], "r²SCAN+rVV10": [-6.8, -3.3, -0.9], "optB88-vdW": [-6.4, -3.1, -0.7], "RPBE": [-9.9, -6.0, -3.2], "range": [4.0, 3.4, 2.9], "range_without_RPBE": [0.9, 0.7, 0.6]}}}, "in_rev-vdW-DF2": {"apart": {"Hf(N(CH3)2)3(NH2)(Cp)*": "Hf to 4 Hf and 1 N; N to 1 Hf (×4)", "H*": "H to 1 Hf", "Hf(N(CH3)2)2(NH2)(Cp)*": "Hf to 4 Hf and 1 N; N to 1 Hf (×3)", "HN(CH3)2*": "N to 1 Hf"}, "along_the_path": {"before": {"eV_against_the_top_on_the_structures_mesh": -0.17, "parting_Hf1–N6_Å": 2.49, "forming_N6–H42_Å": 2.69, "bonded": "Hf to 4 Hf and 1 N; N to 1 Hf (×4); H to 1 N"}, "top": {"eV_against_the_top_on_the_structures_mesh": 0.0, "parting_Hf1–N6_Å": 3.67, "forming_N6–H42_Å": 1.42, "bonded": "Hf to 4 Hf and 1 N; N to 1 Hf (×4); H to 1 Hf and 1 N"}, "after": {"eV_against_the_top_on_the_structures_mesh": -0.82, "parting_Hf1–N6_Å": 5.15, "forming_N6–H42_Å": 1.03, "bonded": "Hf to 4 Hf and 1 N; N to 1 Hf (×3)"}}, "at_the_top": {"bonds_to_the_slab_Å": {"Hf1–N(s)": [2.35], "Hf1–Hf(s)": [3.24, 3.41, 3.53, 3.63], "N6–Hf(s)": [2.42], "N15–Hf(s)": [2.35], "N24–Hf(s)": [2.29], "N39–Hf(s)": [2.23], "H42–N(s)": [1.19], "H42–Hf(s)": [2.17]}, "own_bonds_Å": {"C2–N6": 1.46, "N6–C7": 1.46, "Hf1–N15": 2.22, "C11–N15": 1.48, "N15–C16": 1.47, "Hf1–N24": 2.4, "C20–N24": 1.47, "N24–C25": 1.47, "Hf1–C29": 2.61, "Hf1–C31": 2.57, "C29–C31": 1.42, "Hf1–C33": 2.6, "C31–C33": 1.41, "Hf1–C35": 2.65, "C33–C35": 1.42, "Hf1–C37": 2.66, "C29–C37": 1.41, "C35–C37": 1.41, "Hf1–N39": 2.27}, "bader_charge_e": -0.78, "bader_charges_e": {"Hf1": 2.11, "C2": 0.3, "N6": -1.14, "C7": 0.32, "C11": 0.28, "N15": -1.19, "C16": 0.3, "C20": 0.29, "N24": -1.2, "C25": 0.32, "C29": -0.14, "C31": -0.17, "C33": -0.13, "C35": -0.14, "C37": -0.13, "N39": -1.3}, "work_function_eV": {"clean": 2.87, "with_it": 2.58}, "d_band_centre_of_the_bonded_atoms_when_clean_eV": 1.44, "largest_move_of_a_slab_atom_Å": 0.27, "wavenumbers_cm-1": "615i 52 61 68 72 84 98 106 117 132 139 155 168 178 187 194 195 198 213 222 228 238 240 253 258 262 268 278 316 321 351 353 378 442 444 449 454 476 482 509 569 588 590 640 717 761 792 797 834 837 878 887 891 897 906 1000 1006 1010 1010 1018 1049 1053 1054 1060 1061 1078 1086 1097 1103 1109 1111 1142 1180 1184 1189 1220 1248 1353 1360 1364 1373 1377 1381 1387 1393 1406 1407 1418 1420 1430 1430 1435 1436 1441 1444 1448 1449 1457 1472 1475 1504 2719 2721 2742 2785 2847 2853 2854 2884 2888 2889 2896 2902 2916 2971 2974 3035 3047 3117 3131 3150 3158 3166 3178 3328 3384", "structure_Å": "Hf1 0.00 0.00 2.59; C2 -3.23 -2.71 2.85; H3 -3.64 -1.77 2.44; H4 -4.02 -3.50 2.71; H5 -3.12 -2.60 3.94; N6 -1.99 -3.06 2.19; C7 -1.47 -4.27 2.81; H8 -1.15 -4.13 3.86; H9 -2.23 -5.09 2.82; H10 -0.58 -4.65 2.27; C11 2.34 2.23 2.77; H12 3.03 1.47 2.39; H13 2.43 2.26 3.87; H14 2.68 3.22 2.39; N15 0.96 1.98 2.31; C16 0.18 3.13 2.78; H17 0.60 4.07 2.36; H18 0.23 3.25 3.88; H19 -0.87 3.06 2.47; C20 3.23 -1.09 2.73; H21 3.30 -0.90 3.81; H22 3.58 -0.19 2.21; H23 3.94 -1.91 2.50; N24 1.87 -1.47 2.29; C25 1.65 -2.82 2.81; H26 2.39 -3.54 2.37; H27 0.65 -3.17 2.57; H28 1.81 -2.88 3.91; C29 0.85 -0.64 4.97; H30 1.84 -1.07 5.08; C31 -0.35 -1.35 4.74; H32 -0.45 -2.43 4.65; C33 -1.41 -0.42 4.73; H34 -2.47 -0.65 4.60; C35 -0.87 0.87 4.93; H36 -1.43 1.80 4.97; C37 0.53 0.73 5.08; H38 1.23 1.53 5.29; N39 -2.11 0.75 2.21; H40 -2.33 1.60 2.75; H41 -2.84 0.09 2.51; H42 -2.45 -3.76 1.04; Hf(s) 1.71 -1.43 0.00; Hf(s) -1.38 -2.17 0.03; Hf(s) -2.21 0.92 -0.01; Hf(s) 0.91 1.70 -0.02; N(s) -0.23 -0.26 0.26; N(s) -2.63 -4.20 -0.06"}}, "notes": ["Whatever has over nine atoms other than H is in a wider cell than the rest. Each energy is taken against its own cell's clean slab."], "run_times": ["a search for a fragment's poses with the learned potential PET-MAD (161 atoms): 2,799 s on 16 vCPUs (Intel Xeon).", "a search for a step's saddles with the learned potential PET-MAD (162 atoms): 5,069 s on 16 vCPUs (Intel Xeon).", "rev-vdW-DF2 search for a saddle and its ends in our DFT code, with the learned potential PET-MAD choosing the steps, 2 runs (162 atoms): 2,829 to 13,629 s each on 16 vCPUs (AMD EPYC, Intel Xeon).", "rev-vdW-DF2 relaxation of a slab in our DFT code (120 atoms): 125 s on 16 vCPUs (AMD EPYC).", "a run of our DFT code that needed more memory, 8 runs (120 to 162 atoms): 333 to 1,509 s each on 16 vCPUs (AMD EPYC, Intel Xeon).", "rev-vdW-DF2 single point on a slab in our DFT code, with a search for lower electronic states, 2 runs (120 to 162 atoms): 420 to 928 s each on 32 vCPUs (AMD EPYC).", "r²SCAN+rVV10 single point on a slab in our DFT code, with a search for lower electronic states, 2 runs (120 to 162 atoms): 675 to 899 s each on 16 vCPUs (AMD EPYC, Intel Xeon).", "optB88-vdW single point on a slab in our DFT code, with a search for lower electronic states, 2 runs (120 to 162 atoms): 219 to 225 s each on 16 vCPUs (AMD EPYC, Intel Xeon).", "RPBE single point on a slab in our DFT code, with a search for lower electronic states, 2 runs (120 to 162 atoms): 146 to 162 s each on 16 vCPUs (AMD EPYC).", "rev-vdW-DF2 single point on a slab in our DFT code, with a search for lower electronic states (120 atoms): 70 s on 16 vCPUs (AMD EPYC).", "searches for saddles and their ends with a learned potential, and not DFT (162 atoms): 44 s on one shared H100.", "rev-vdW-DF2 force constants of an adsorbate by finite differences in our DFT code, 7 runs (162 atoms): 1,348 to 4,825 s each on 32 vCPUs (AMD EPYC, Intel Xeon)."]}